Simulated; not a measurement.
{"formula": "Y3Au7Ge4", "space_group": "C2/m", "property": "Bader charges", "method": {"name": "r²SCAN, with Bader's analysis of the density", "program": "our DFT code", "known_error": "In our tests on over 100 crystals, our DFT code's and VASP's mean charges of an element differed by 0.01 e in the median, and by about 0.3 e at most, in perchlorates, where our DFT code's match a calculation with all the electrons."}, "notes": ["Sites are numbered by element in the order of the structure's list, and are given only where an element's atoms differ by 0.05 e or more.", "A Bader charge is not an oxidation state: in a salt it's usually smaller, and in an alloy it also counts how the atoms share the space.", "Our own script averages the atoms' charges, and gives any maximum of the density on a bond between two like atoms of a non-metal or metalloid to those atoms.", "Electrons between the atoms, as in an electride, count as an atom's unless the density has a maximum there.", "The values leave out spin–orbit coupling."], "values": {"mean_charges_e": {"Y": 1.81, "Au": -0.72, "Ge": -0.09}, "charges_of_unlike_sites_e": {"Au1": -0.54, "Au2": -0.76, "Au3": -0.98, "Au4": -0.53}, "mean_basin_volumes_Å3": {"Y": 15.6, "Au": 22.1, "Ge": 17.9}}, "structure": {"cell": {"a": 16.07, "b": 4.339, "c": 9.74, "beta": 126.42}, "sites": [["Y", "2a", 0, 0, 0], ["Y", "4i", 0.3103, 0, 0.3116], ["Au", "2c", 0, 0, 0.5], ["Au", "4i", 0.1482, 0, 0.4111], ["Au", "4i", 0.3293, 0, 0.9668], ["Au", "4i", 0.4943, 0, 0.6926], ["Ge", "4i", 0.1286, 0, 0.8473], ["Ge", "4i", 0.3345, 0, 0.714]], "relaxed_in": "r²SCAN", "starting_structure": "a calculated one from the Alexandria database"}, "ground_state": {"method": "r²SCAN", "program": "our DFT code", "energy_above_hull_meV_per_atom": 33, "magnetic_order": "none"}, "run_times": {"this_property": ["Our DFT code, r²SCAN single point with Bader charges (14 atoms, 324 k-points): 20 s on 16 vCPUs (AMD EPYC)."]}}